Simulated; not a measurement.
{"formula": "BaIr", "space_group": "R-3m", "property": "one free layer's structure and bands, and the energy to peel it off the crystal", "method": {"name": "r²SCAN+rVV10", "program": "dft", "known_error": "Layers with moments or a Hubbard U are all but untested against measurement, and in our tests of r²SCAN+rVV10 on others its exfoliation energies lay within the wide scatter of measurements for three crystals and 35% under the one measurement for a fourth, and of gapless layers only graphene has been compared, whose work function it put 0.3 eV too low."}, "notes": ["Those differ slightly, which adds to the error of any difference between the runs, and can by itself fail a check.", "The layer's values leave out spin–orbit coupling.", "The free layer keeps the order of spins that it has within the crystal, and no other was tried.", "r²SCAN can give a metal moments that the real one lacks, so the layer's may be false, and so may the bands that it has with them.", "The layer was relaxed with about 14 Å of vacuum between its images, keeping its symmetry, and wasn't tested for distortions or unstable vibrations. Its cell is converged to about 0.3% by its stress, with any steps made between relaxations in fixed cells.", "The space group and the ground state are the bulk crystal's, as are the sizes of the errors in the later notes, though their warnings about the method hold for the layer too.", "The remaining notes are on the crystal's structure and ground state.", "The magnetic orders were compared without spin–orbit coupling, which is strong on Ir, and can change which is lowest.", "r²SCAN+rVV10 can give a metal moments that are too large, or that the real one lacks, and can choose the wrong order."], "caution": "Some of these results are doubtful; see the notes after them.", "values": {"exfoliation_energy_meV_per_Å2": 32.3, "exfoliation_energy_meV_per_atom": 134, "exfoliation_energy_from_a_better_stacking_meV_per_Å2": 32.6, "layer_band_gap_eV": 0.0, "layer_states_at_fermi_level_per_eV_per_atom": 0.81, "layer_work_function_eV": 2.57, "layer_magnetic_order": "ferromagnetic", "layer_net_moment_μB_per_formula_unit": 0.57, "layer_thickness_between_outermost_nuclei_Å": 4.08, "layer_strain_when_freed_percent": 0.8, "layer_spacing_in_the_crystal_Å": 8.59, "shortest_contact_between_layers_Å": 5.03}, "structure": {"free_layer": {"layer_group_in_its_standard_setting": "p6/mmm", "cell": {"a": 4.407, "b": 4.407, "gamma": 120.0}, "columns": ["element", "x", "y", "height_Å", "moment_within_its_sphere_μB"], "atoms": [["Ba", 0.0, 0.0, -2.041, 0.0], ["Ba", 0.0, 0.0, 2.041, 0.0], ["Ir", 0.3333, 0.6667, 0.0, 0.39], ["Ir", 0.6667, 0.3333, 0.0, 0.39]], "relaxed_in": "r²SCAN+rVV10"}, "bulk_crystal": {"cell": {"a": 4.372, "c": 25.772}, "sites": [["Ba", "6c", 0, 0, 0.0824], ["Ir", "6c", 0, 0, 0.3332]], "relaxed_in": "r²SCAN+rVV10", "starting_structure": "a calculated one from the Alexandria database"}}, "ground_state": {"method": "r²SCAN+rVV10", "program": "dft", "energy_above_hull_meV_per_atom": 37, "magnetic_order": "ferromagnetic"}, "notes_on_the_results": {"notes": ["By an estimate from runs of rigid layers, the crystal would gain 0.2 meV/Å² by sliding its layers to another stacking.", "The shortest contact between the crystal's layers is Ba–Ba, which may be partly a chemical bond, unlike those in the van der Waals crystals of our tests.", "The remaining notes are on the crystal's structure and ground state.", "Another structure of this formula, one built by analogy with a form of BaPt, in space group P6_3/mmc, lies 16 meV per atom below the crystal."]}, "run_times": {"this_property": ["r²SCAN+rVV10 single point (4 atoms, 1,352 k-points, spin-polarised): 39 s on 16 vCPUs (AMD EPYC).", "r²SCAN+rVV10 single point, 10 runs (4 atoms, 1,352 k-points, spin-polarised): 2.2 to 5.1 min each on 16 vCPUs (AMD EPYC), summing to 39 min.", "r²SCAN+rVV10 single point, 2 runs (4 atoms, 169 k-points, spin-polarised, cell with vacuum): 42 to 43 s each on 4 vCPUs (AMD EPYC).", "r²SCAN+rVV10 relaxation in a fixed cell, 3 runs (4 atoms, 169 k-points, spin-polarised, cell with vacuum, 4 steps): 27 to 47 s each on 16 vCPUs (AMD EPYC), summing to 1.9 min.", "r²SCAN+rVV10 single point with band energies (4 atoms, 169 k-points, bands at 90 k-points, spin-polarised, cell with vacuum): 31 s on 16 vCPUs (AMD EPYC).", "Together these used 11 vCPU-hours."]}}